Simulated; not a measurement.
{"formula": "SrBi2Ta2O9", "space_group": "Aea2", "property": "Seebeck coefficient against doping and temperature", "of": {"carriers": "electrons"}, "method": {"name": "Boltzmann equation at a constant relaxation time, on HSE06's bands with spin–orbit coupling, as our own script fitted them to its levels and r²SCAN's", "program": "The DFT code and BoltzTraP2 26.3.1", "known_error": "In our only tests with gaps over 1 eV in r²SCAN, on three oxides and TiCoSb, whose gaps reach 2.2 eV, it fell short of all 14 measured coefficients, typically by a third."}, "notes": ["BoltzTraP2 interpolated the bands from 159 k-points that symmetry leaves distinct, and misses further points near the edges by about 2 meV.", "Each mass is that of one parabolic band with as many electrons and the same conductivity or Seebeck coefficient.", "While one sign of carrier conducts, the coefficient depends on how the relaxation time changes with energy, and not on its length. The second set of values has scattering in proportion to the density of states, which in doped crystals missed measurements by more, nearly always falling short, and sometimes had the wrong sign.", "Doping only moves the Fermi level in the static crystal's bands, which is crude at 10²¹ per cm³. Phonon drag and polarons are left out, and whether the crystal can be so doped or so heated isn't calculated."], "caution": "Some of these results are doubtful; see the notes after them.", "structure": {"cell": {"a": 5.554, "b": 25.159, "c": 5.585}, "sites": [["Sr", "4a", 0, 0, 0], ["Bi", "8b", 0.0064, 0.2003, 0.1081], ["Ta", "8b", 0.0004, 0.0833, 0.5016], ["O", "4a", 0, 0, 0.4866], ["O", "8b", 0.0113, 0.158, 0.477], ["O", "8b", 0.2385, 0.424, 0.7305], ["O", "8b", 0.2406, 0.0744, 0.7507], ["O", "8b", 0.2455, 0.2501, 0.8035]], "relaxed_in": "r²SCAN", "starting_structure": "a calculated one from the Alexandria database"}, "values": {"net_doping_per_cm3": [1e+18, 1e+19, 1e+20, 1e+21], "seebeck_coefficient_microvolt_per_K": {"300 K": [-473, -276, -112, -31], "600 K": [-581, -385, -205, -64], "900 K": [-645, -448, -258, -93]}, "seebeck_coefficient_with_scattering_by_density_of_states_microvolt_per_K": {"300 K": [-445, -246, -49, -17], "600 K": [-513, -315, -129, -37], "900 K": [-571, -374, -186, -55]}, "seebeck_coefficient_by_axis_microvolt_per_K": {"a": {"300 K": [-473, -276, -109, -30], "600 K": [-583, -386, -208, -62], "900 K": [-648, -450, -260, -90]}, "b": {"300 K": [-515, -338, -215, -66], "600 K": [-635, -437, -232, -91], "900 K": [-670, -472, -272, -112]}, "c": {"300 K": [-472, -276, -114, -31], "600 K": [-579, -383, -202, -66], "900 K": [-643, -446, -255, -96]}}, "conductivity_over_relaxation_time_1e18_per_ohm_m_s": {"300 K": [0.052, 0.52, 4.8, 40], "600 K": [0.047, 0.47, 4.5, 39], "900 K": [0.044, 0.44, 4.3, 38]}, "conductivity_over_relaxation_time_by_axis_1e18_per_ohm_m_s": {"a": {"300 K": [0.075, 0.75, 6.9, 62], "600 K": [0.068, 0.68, 6.5, 59], "900 K": [0.064, 0.64, 6.3, 56]}, "b": {"300 K": [0.00021, 0.002, 0.033, 0.27], "600 K": [0.00033, 0.0034, 0.039, 0.34], "900 K": [0.00036, 0.0037, 0.038, 0.36]}, "c": {"300 K": [0.08, 0.8, 7.5, 58], "600 K": [0.073, 0.72, 6.9, 57], "900 K": [0.067, 0.67, 6.5, 56]}}, "fermi_level_above_the_conduction_band_bottom_eV": {"300 K": [-0.09, -0.02, 0.07, 0.3], "600 K": [-0.22, -0.1, 0.04, 0.3], "900 K": [-0.39, -0.21, -0.01, 0.28]}, "conductivity_mass_in_electron_masses": {"300 K": [0.54, 0.55, 0.59, 0.7], "600 K": [0.6, 0.6, 0.63, 0.72], "900 K": [0.64, 0.65, 0.66, 0.75]}, "seebeck_mass_in_electron_masses": {"300 K": [0.85, 0.84, 0.89, 1.0], "600 K": [0.99, 0.99, 1.1, 1.1], "900 K": [1.1, 1.1, 1.1, 1.1]}, "highest_power_factor_over_relaxation_time_1e10_W_per_m_K2_s": {"300 K": 9.5, "600 K": 24, "900 K": 39}, "doping_at_that_power_factor_per_cm3": {"300 K": 3e+20, "600 K": 3e+20, "900 K": 4e+20}, "seebeck_coefficient_at_that_power_factor_microvolt_per_K": {"300 K": -81, "600 K": -129, "900 K": -150}, "with_a_coefficient_of_at_least_100_microvolt_per_K": {"highest_power_factor_over_relaxation_time_1e10_W_per_m_K2_s": {"300 K": 7.0}, "doping_at_that_power_factor_per_cm3": {"300 K": 2e+20}, "seebeck_coefficient_at_that_power_factor_microvolt_per_K": {"300 K": -100}}, "gap_of_these_bands_eV": 3.72}, "ground_state": {"method": "r²SCAN", "program": "dft", "energy_above_hull_meV_per_atom": 5, "magnetic_order": "none"}, "notes_on_the_results": {"notes": ["The bands are r²SCAN's, corrected by a fit to HSE06's own levels at 48 k-points. Near the edges the fit misses a point that is left out of it by about 13 meV, on average.", "The bands have a gap of 3.72 eV, against a gap of 2.84 eV in r²SCAN with spin–orbit coupling.", "Within 0.3 eV of their bottom, the conduction bands have minima at the zone-boundary point k = (0, 1, 0) (one valley), at the zone-boundary point k = (0, 1, 0) (one valley, 0.11 eV higher) and at the zone-boundary point k = (0, 1, 0) (one valley, 0.13 eV higher). Here k is in the reciprocal axes of the conventional cell. Near the valence band's top the fit misses one of HSE06's own levels by 69 meV. Near the conduction band's bottom the fit misses one of HSE06's own levels by 30 meV, so a valley there may be only the fit's, and the electrons' masses and coefficients may be well off. Valleys with a barrier of under 15 meV between them count as one.", "The values without an axis are for grains of all orientations side by side. It can conduct under 5% as well along b as it does at best, so the coefficient there is of little use.", "The highest power factor is sought among the dopings of 10¹⁷ to 10²¹ per cm³ that give the coefficient the carriers' own sign, and leave the Fermi level within 0.5 eV of the gap. At 300 K its coefficient is under 100 μV/K in size, so the carriers' own conduction of heat would leave a poor thermoelectric.", "The remaining notes are on the crystal's structure and ground state.", "The crystal lies 5 meV per atom above another structure of this formula, a measured one (COD 1525918) in space group Cmc2_1.", "Without spin–orbit coupling, a wide gap in r²SCAN of an oxide of Bi is typically within about 10% of the measured edge of absorption."]}, "run_times": {"this_property": ["r²SCAN+SOC single point with band energies, 7 runs (28 atoms, 32 k-points): from 27 s (bands at 8 k-points) to 89 s (bands at 62 k-points) on 16 vCPUs (AMD EPYC), summing to 7.8 min.", "Gaussian-process model of a hybrid's correction to the bands, 4 runs: 2 s each on 4 vCPUs (AMD EPYC), summing to 8 s.", "HSE06+SOC single point with band energies, 7 runs (28 atoms, 15 k-points, bands at 6 k-points, light settings): 2.0 to 2.3 min each on 32 vCPUs (AMD EPYC), summing to 15 min.", "BoltzTraP2, band interpolation and Boltzmann transport (28 atoms, 44 bands, 159 irreducible k-points): 8 s on 4 vCPUs (AMD EPYC).", "BoltzTraP2, band interpolation and search for valleys (28 atoms, 44 bands, 159 irreducible k-points): 4 s on 4 vCPUs (AMD EPYC).", "Together these used 10 vCPU-hours."]}}